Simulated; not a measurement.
{"property": "core-level binding energies and their shifts (XPS)", "surface": "bare Mo(110)", "species": "What this step leaves on the surface.", "step": "Further dissociation, on bare Mo(110): first WF₆ dissociates at its bond to F; and in this step the fragment gives F to the face", "equation": "WF₅* → WF₄* + F*", "notation": "A star marks what is bound to the surface.", "molecules": ["WF₆, tungsten hexafluoride"], "structure_from": "r²SCAN+rVV10 in our DFT code relaxed it, after a search with a learned potential. In that functional the step's energy is -0.63 eV, where a negative one is downhill. That doesn't show that the step occurs, and the product may have lower forms.", "series": ["Core levels after a step on several surfaces: first WF₆ dissociates at its bond to F; and in this step the fragment gives F to the face, changing the surface", "Core levels after a step on bare Mo(110): first WL₆ dissociates at its bond to L; and in this step the fragment gives L to the face, changing the ligand L", "Core levels after a step on bare Mo(110): WF₆ loses one F after another, the first as it arrives from the gas, changing the number of ligands already lost"], "slab": "The slab was cut from the bulk crystal, with 4 atomic layers. The lowest 2 are held at the bulk's places. Here its cell has 64 Mo, W and 6 F in all, on 1.12 nm², which makes 0.89 of the added species per nm².", "definition": "A binding energy is the energy that takes one electron out of that atom's core shell, with the other electrons relaxed and the nuclei held, as in the main line of an X-ray photoelectron spectrum (XPS). It counts from the Fermi level. For a shift from a gas, the clean face's work function is added. A shift is this line less the other, so that a positive one is a higher binding energy. Its initial-state part is the change in the depth of the shell's Kohn–Sham level without a hole, and its final-state part is the rest, which is negative where the hole is better screened. Satellites, multiplets and vibrations are left out.", "method": "Plane-wave PAW DFT in VASP 6.6.1, in r²SCAN, RPBE and PBEsol, all on that one structure, with a cutoff of 450 eV, real-space projectors, Gaussian smearing of 0.15 eV, a Γ-centred 3×3 mesh, and the Coulomb kernel cut off across the vacuum. The PAW files are Mo_sv, W_sv_GW and F. Each energy is the difference of two self-consistent total energies, with and without the hole (ΔSCF). The hole is spherical and has no spin, and the rest of the core is frozen. The runs have no spin. The electron goes to the Fermi level. Our own classical correction, for a charge and its mirror image with the calculated dipole, takes out the repulsion of the hole's periodic images. Charges are Bader's, from critic2, and count the hole's own. They're only a rough guide to a shift, since a hole makes its atom's basin swell, and the border between two atoms of one element moves easily. So a species' gain of Bader electrons overstates what the hole draws from the slab, most of all where its atom is bonded to the surface. A bond here is a distance within about 0.4 Å of the sum of two covalent radii.", "scale": "The calculation gives only differences, so each functional is made to match one measured line of each element, which no shift depends on: W 4f7/2 at 31.4 eV from the Fermi level in tungsten (as given by the X-Ray Data Booklet); F 1s at 694.31 eV in HF gas (as given by Beach, 1985); Mo 3d5/2 at 227.9 eV from the Fermi level in molybdenum (as given by the X-Ray Data Booklet).", "known_errors": "Our lab check was on faces of metals, clean and with atoms or small molecules. r²SCAN missed 19 measured shifts of the substrate's own top atoms by 0.07 eV on average, or 20% of their mean size (RPBE by 0.06 eV and PBEsol by 0.06 eV), and by 0.1 at most, and had the right sign in 15 of the 15 of 0.2 eV or more. It missed 34 binding energies by 0.20 eV on average, or 0.05% (RPBE by 0.26 eV and PBEsol by 0.27 eV), and by 0.7 at most. In a change of those from one species or surface to another it missed by 0.29 eV, or 23% of the changes' mean size. That met our own marks. It had no case like this one, with such a species on this sort of substrate, so these values' errors may be larger. A transition metal's own line in a compound is less sure: r²SCAN missed 6 measured shifts of Ti, Cr, Fe and Co between gases by 0.45 eV on average, or 18% (HSE06 by 0.30 eV). The scale of W is set in a metallic crystal, and carries over to other materials less well. On such scales r²SCAN's binding energies of gases were off from measurements by -0.1 to +0.1 eV for Sn, -1.2 to -0.3 eV for Ti, -1.1 to -0.3 eV for Cr, +0.3 to +0.4 eV for Fe and +0.2 to +0.9 eV for Co (at most 0.3%), and no other element was tested. A distance between such a line and another element's has that error too, and shifts between like compounds should be surer. On the molecules by which we chose the PAW files, r²SCAN's shifts differed on average from those of all-electron PySCF, whose whole core relaxes, by 0.07 eV for W (1%; 4 molecules; 0.03 eV in the final-state part alone), 0.03 eV for F (3%; 8 molecules; 0.01 eV in the final-state part alone) and 0.17 eV for Mo (3%; 4 molecules; 0.04 eV in the final-state part alone). In tests on Al, Cu or Ru, a line moved by 0.02 eV on average and 0.07 at most with the holes twice as far apart, at the same coverage (6 holes, in PBEsol); by 0.01 eV on average and 0.02 at most with a finer k-mesh (6 holes, in PBEsol); by 0.04 eV on average and 0.14 at most with a cutoff of 600 eV and exact projectors (6 holes, in r²SCAN). At the top of a tall species the holes' distance moved one by 0.11 eV. No thicker slab of a metal was tested. No shift of a surface species from a free molecule was checked against measurements, and such a one also has the error of the face's vacuum level. The lines are for this coverage, and include the field of the species in the other cells. In three PBEsol tests outside metals, a quarter of the coverage moved a line by 0.14 to 0.37 eV, or 14 to 27% of the species' change to the vacuum level. A line also depends on its structure: bonds 0.02 Å shorter moved one molecule's Hf 4f by 0.22 eV.", "substrate": {"about": "Its own lines are of a hole in a supercell of 64 atoms of the bulk crystal, at the slab's calculated lattice. The scales' crystals have lattices of their own, so even a pure metal's line can differ a little from the one that sets its scale.", "binding_energy_eV": {"Mo 3d5/2": {"r²SCAN": 227.9, "RPBE": 227.9, "PBEsol": 227.9}}, "clean_face's_work_function_eV": {"r²SCAN": 4.63, "RPBE": 4.45, "PBEsol": 4.74}, "work_function_with_the_species_in_r²SCAN_eV": 4.84}, "lines": [{"line": "W 4f7/2", "atom": "W1", "which_is": "W in F4W, bonded to 4 F, and to Mo of the surface", "atoms_like_it_with_itself": 1, "bond_lengths_ang": {"F": [1.85, 1.96, 1.96, 1.99], "surface Mo": [2.49]}, "height_over_the_clean_face's_outermost_heavy_atom_ang": 2.1, "binding_energy_eV": {"r²SCAN": 32.94, "RPBE": 32.85, "PBEsol": 32.83}, "shifts": [{"from": "free WF6's W bonded to 6 F", "eV": {"r²SCAN": -8.3, "RPBE": -7.88, "PBEsol": -7.61}, "initial-state_part_in_r²SCAN_eV": -3.82, "final-state_part_in_r²SCAN_eV": -4.48}], "in_r²SCAN": {"bader_charge_without_and_with_the_hole_e": [1.68, 1.33], "species'_gain_of_bader_electrons_with_the_hole": 1.26, "correction_for_the_hole's_images_already_included_eV": 0.0}}, {"line": "F 1s", "atom": "F2", "which_is": "F, bonded to 3 Mo of the surface", "atoms_like_it_with_itself": 1, "bond_lengths_ang": {"surface Mo": [2.13, 2.27, 2.3]}, "height_over_the_clean_face's_outermost_heavy_atom_ang": 1.5, "binding_energy_eV": {"r²SCAN": 684.65, "RPBE": 684.6, "PBEsol": 684.73}, "shifts": [{"from": "free WF6's F bonded to W", "eV": {"r²SCAN": -4.11, "RPBE": -4.09, "PBEsol": -3.87}, "initial-state_part_in_r²SCAN_eV": -0.9, "final-state_part_in_r²SCAN_eV": -3.21}], "in_r²SCAN": {"bader_charge_without_and_with_the_hole_e": [-0.75, -0.08], "species'_gain_of_bader_electrons_with_the_hole": 0.37, "correction_for_the_hole's_images_already_included_eV": 0.0}}, {"line": "F 1s", "atom": "F3", "which_is": "F, bonded to 2 Mo of the surface", "atoms_like_it_with_itself": 1, "bond_lengths_ang": {"surface Mo": [2.1, 2.16]}, "height_over_the_clean_face's_outermost_heavy_atom_ang": 1.6, "binding_energy_eV": {"r²SCAN": 684.14, "RPBE": 684.13, "PBEsol": 684.24}, "shifts": [{"from": "free WF6's F bonded to W", "eV": {"r²SCAN": -4.62, "RPBE": -4.56, "PBEsol": -4.36}, "initial-state_part_in_r²SCAN_eV": -1.43, "final-state_part_in_r²SCAN_eV": -3.19}], "in_r²SCAN": {"bader_charge_without_and_with_the_hole_e": [-0.73, -0.07], "species'_gain_of_bader_electrons_with_the_hole": 0.38, "correction_for_the_hole's_images_already_included_eV": 0.0}}, {"line": "F 1s", "atom": "F4", "which_is": "F in F4W, bonded to W, and to Mo of the surface", "atoms_like_it_with_itself": 3, "bond_lengths_ang": {"W": [1.96], "surface Mo": [2.29]}, "height_over_the_clean_face's_outermost_heavy_atom_ang": 2.3, "binding_energy_eV": {"r²SCAN": 684.85, "RPBE": 684.81, "PBEsol": 684.91}, "shifts": [{"from": "free WF6's F bonded to W", "eV": {"r²SCAN": -3.92, "RPBE": -3.88, "PBEsol": -3.7}, "initial-state_part_in_r²SCAN_eV": -0.99, "final-state_part_in_r²SCAN_eV": -2.93}], "in_r²SCAN": {"bader_charge_without_and_with_the_hole_e": [-0.7, -0.04], "species'_gain_of_bader_electrons_with_the_hole": 0.7, "range_of_the_like_atoms'_initial-state_shifts_from_this_one_eV": [0.0, 0.32], "correction_for_the_hole's_images_already_included_eV": -0.01}}, {"line": "F 1s", "atom": "F5", "which_is": "F in F4W, bonded to W", "atoms_like_it_with_itself": 1, "bond_lengths_ang": {"W": [1.85]}, "height_over_the_clean_face's_outermost_heavy_atom_ang": 3.2, "binding_energy_eV": {"r²SCAN": 684.69, "RPBE": 684.71, "PBEsol": 684.74}, "shifts": [{"from": "free WF6's F bonded to W", "eV": {"r²SCAN": -4.07, "RPBE": -3.98, "PBEsol": -3.86}, "initial-state_part_in_r²SCAN_eV": -1.21, "final-state_part_in_r²SCAN_eV": -2.86}], "in_r²SCAN": {"bader_charge_without_and_with_the_hole_e": [-0.62, 0.01], "species'_gain_of_bader_electrons_with_the_hole": 0.8, "correction_for_the_hole's_images_already_included_eV": -0.03}}, {"line": "Mo 3d5/2", "atom": "Mo6", "which_is": "surface Mo bonded to 10 Mo, and to F of the species", "atoms_like_it_with_itself": 8, "bond_lengths_ang": {"Mo": "2.55 to 3.19", "species F": [2.1]}, "height_over_the_clean_face's_outermost_heavy_atom_ang": 0.0, "binding_energy_eV": {"r²SCAN": 227.86, "RPBE": 227.85, "PBEsol": 227.86}, "shifts": [{"from": "the substrate's own line", "eV": {"r²SCAN": -0.03, "RPBE": -0.05, "PBEsol": -0.04}, "initial-state_part_in_r²SCAN_eV": 0.08, "final-state_part_in_r²SCAN_eV": -0.11}], "in_r²SCAN": {"bader_charge_without_and_with_the_hole_e": [0.25, -0.17], "range_of_the_like_atoms'_initial-state_shifts_from_this_one_eV": [-0.03, 0.15], "correction_for_the_hole's_images_already_included_eV": 0.0}}, {"line": "Mo 3d5/2", "atom": "Mo7", "which_is": "surface Mo bonded to 10 Mo, and to W of the species", "atoms_like_it_with_itself": 1, "bond_lengths_ang": {"Mo": "2.64 to 3.20", "species W": [2.49]}, "height_over_the_clean_face's_outermost_heavy_atom_ang": 0.0, "binding_energy_eV": {"r²SCAN": 227.59, "RPBE": 227.58, "PBEsol": 227.57}, "shifts": [{"from": "the substrate's own line", "eV": {"r²SCAN": -0.31, "RPBE": -0.32, "PBEsol": -0.32}, "initial-state_part_in_r²SCAN_eV": -0.33, "final-state_part_in_r²SCAN_eV": 0.02}], "in_r²SCAN": {"bader_charge_without_and_with_the_hole_e": [0.05, -0.44], "correction_for_the_hole's_images_already_included_eV": 0.0}}], "agreement_of_the_functionals": {"shifts_whose_sign_they_agree_on": 6, "shifts_whose_sign_they_disagree_on": 0, "other_shifts_within_0.1_eV_of_zero_in_one_or_more": 1, "their_mean_span": "0.24 eV, or 7% of the shifts' mean size"}, "clean_face's_top_atoms'_binding_energies_in_r²SCAN_eV": ["Mo bonded to 10 Mo, 0.0 Å deep: 227.71", "Mo bonded to 14 Mo, 2.1 Å deep: 228.03"], "structure": {"about": "In Å, with z along the outward normal. The atoms with lines are numbered, and the rest of the species and the slab's nearest atoms follow.", "cell_ang": [[10.891, 0.0, 0.0], [-3.63, 10.268, 0.0], [0.0, 0.0, 20.0]], "atoms": ["W1 0.00 0.00 0.00", "F2 -3.70 -2.69 -0.67", "F3 1.49 -3.84 -0.54", "F4 1.73 -0.91 0.20", "F5 -0.89 -1.23 1.06", "Mo6 0.12 -3.49 -2.10", "Mo7 -0.70 -0.96 -2.19", "F 1.15 1.62 0.02", "F -1.41 1.34 0.25", "Mo -2.43 -3.58 -2.12", "Mo 1.13 1.67 -2.12", "Mo 2.98 -3.58 -2.07", "Mo -3.47 -0.95 -2.12", "Mo -1.63 1.61 -2.02", "Mo 2.04 -0.94 -2.07", "Mo -5.32 -3.50 -2.09", "Mo 0.21 0.33 -4.30", "Mo 1.12 -2.26 -4.26", "Mo -0.70 -4.82 -4.28", "Mo -1.65 -2.29 -4.32", "Mo 1.13 -6.16 -2.15", "Mo -2.52 0.33 -4.27", "Mo -1.64 -6.09 -2.15", "Mo 2.01 -4.81 -4.25", "Mo 4.67 -0.91 -2.15", "Mo 3.87 1.61 -2.15", "Mo 3.85 -6.09 -2.16"]}, "run_times": ["the ground state of a slab in VASP, in PBEsol and then RPBE and then r²SCAN (71 atoms): 2,836 s on 16 vCPUs (AMD EPYC).", "a core hole of a slab in VASP, in PBEsol and then RPBE and then r²SCAN, 7 runs (71 atoms): 2,843 to 7,008 s each on 16 vCPUs (AMD EPYC)."]}